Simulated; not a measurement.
{"formula": "Sc2Ru2Al", "space_group": "Immm", "property": "Mössbauer parameters", "of": {"nucleus": "99Ru"}, "method": {"name": "r²SCAN", "program": "dft", "known_error": "In our tests its isomer shifts missed 11 measured ones by 0.06 mm/s on average, of a range of 1.9."}, "notes": ["The parameters are for atoms at rest. Velocities are for the γ ray of 89.4 keV. The coupling is eQVzz, for the excited level's tabulated quadrupole moment Q of +231 mb (Stone, IAEA, INDC(NDS)-0833, 2021).", "The isomer shift is against Ru metal, from the density at the nucleus by a straight line that is fitted to the measured shifts of 11 sites. Four of those are complex ions, which we calculated in salts of our own choice. We haven't compared this nucleus's calculated couplings with measured ones."], "values": {"sites": {"Ru": {"isomer_shift_mm_per_s": 0.13, "quadrupole_coupling_mm_per_s": -0.88, "Vzz_1e21_V_per_m2": -11.3, "asymmetry": 0.4, "Vzz_axis": "along b (towards a neighbouring Ru)"}}}, "structure": {"cell": {"a": 4.054, "b": 5.569, "c": 7.777}, "sites": [["Sc", "4i", 0, 0, 0.2922], ["Ru", "4g", 0, 0.2753, 0], ["Al", "2b", 0, 0.5, 0.5]], "relaxed_in": "r²SCAN", "starting_structure": "a calculated one from the Alexandria database"}, "ground_state": {"method": "r²SCAN", "program": "dft", "energy_above_hull_meV_per_atom": 95, "magnetic_order": "none"}, "notes_on_the_results": {"notes": ["By Löwdin's projections, Ru's d orbitals hold 7.63 electrons, and dxy + dx²−y² − (dxz + dyz)/2 − dz² is +0.17, with z along the axis of Vzz. These counts move charge from anions to cations, so they compare only between sites with like neighbours, and to about 0.03 electron. A positive imbalance makes Vzz more positive, but uneven p orbitals, which aren't counted, often outweigh it."]}, "run_times": {"this_property": ["r²SCAN single point with electric field gradients (5 atoms, 4,800 k-points): 25 s on 16 vCPUs (Intel Xeon).", "r²SCAN single point with electric field gradients (5 atoms, 2,048 k-points): 51 s on 4 vCPUs (Intel Xeon).", "r²SCAN single point (5 atoms, 1,152 k-points): 35 s on 4 vCPUs (Intel Xeon).", "Together these used 12 vCPU-minutes."]}}